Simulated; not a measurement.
{"step": "CH2C(O)CHC(CH2)O* → CH2C(O)CHC(CH)O* + H*", "covered_by": "O*, 6 in the cell, or 6.0 a nm²", "face": "Rh(111)", "about": "Part of a network of reactions for the thermal atomic layer deposition of Rh on itself. The slab was cut from the crystal at rev-vdW-DF2's lattice (a = 3.811 Å), and is 6.6 Å thick, with its lowest 50% of atoms held. In rev-vdW-DF2's tests of this slab with Cl, CO and an adatom, a finer k-mesh than the energies' moved an energy of adsorption by up to 0.01 eV (0.6%), a wider cell (where the site was the same) by 0.04 eV (2.1%), and more held layers by 0.06 eV (3.0%), where the percentages are of those energies' mean size. The clean slab has no moment in rev-vdW-DF2, but r²SCAN+rVV10 has a magnetic state that is 3 meV an atom lower, which isn't used.", "method": "Plane-wave PAW DFT in our DFT code. rev-vdW-DF2 made the structures and vibrations, from starts that learned potentials proposed, and r²SCAN+rVV10, optB88-vdW and RPBE are single points on those structures. optB88-vdW is close kin to rev-vdW-DF2, so their agreement shows little. RPBE has no dispersion, so it binds large fragments too weakly, to the slab and to each other. A star marks what is adsorbed. Energies are electronic, with no zero-point energy unless they say so. PET-MAD ran with D3 dispersion. The slab is Rh64, with its lowest 32 atoms held, in a cell of 1.01 nm² by 22.5 Å, with a dipole correction. Its k-mesh is 2×2 shifted for structures and 3×3 shifted for energies, which are extrapolated from a Gaussian smearing of 0.2 eV. Each energy had a search for lower electronic states. rev-vdW-DF2's also tested for a magnet, and the other methods have spin only where it found one. In a bond or a structure the slab's atoms are marked (s) and the layer's (l), and z is from the slab's highest atom under the layer alone. Atoms count as bonded within 1.22 times the sum of their covalent radii plus 0.1 Å, and hollows of different stacking aren't told apart. Wavenumbers are with the slab held still, so by the reduced mass the stretch of a bond to one of its atoms is too low, by up to about half where that atom is much the lighter. The layer is held still too, so the stretch of a heavy atom's bond to one of its light atoms can be several times too low. The layer's copies are spectators, and whatever the equation names is added to them. Every structure has that same count, which stay whole on the slab but are arranged anew, and its energy is taken against the layer alone, as its own search arranged it, which needn't be the lowest way. What is added can squeeze the spectators into the rest of a small cell, which can cost more than on a wide face at this coverage. Only a metal atom that is added, bare or in a complex, may bond to spectators, and not if one of its ligands is their like. Any other bond to one counts as another species, and so as another step. Whether such a layer would form, or last at a process's temperature, isn't tested here. Each reactant and product is at its lowest found, in a cell of its own with the whole layer.", "the_layer_alone_in_rev-vdW-DF2": {"copies_by_their_bonds": {"O to 3 Rh": 6}}, "search": "The learned potential PET-MAD began 18 scans and 40 guesses with the bonds half made, tried tops in 64 further arrangements of the spectators, and refined the lowest. DFT tried 3 of its lowest paths, and a lower one may exist. Moves between sites, of the spectators too, are taken to be faster than the step.", "known_errors": ["Against 15 barriers of small molecules on Ru, Rh, Ir and NiAl, derived from measurements (three are those of functionals that match molecular beams, one of them RPBE), the mean absolute error was 0.41 eV (46% of the mean size) in rev-vdW-DF2, 0.50 (55%) in r²SCAN+rVV10, 0.35 (39%) in optB88-vdW and 0.16 (18%) in RPBE. On average rev-vdW-DF2 put the 7 from the gas 0.56 eV (77%) too low, the 5 splittings on the surface 0.29 eV (31%) too low and the 3 recombinations 0.28 eV (22%) too high. In rev-vdW-DF2, 29 differences between them of over 0.2 eV (0.87 on average) were 58% off, and 86% had the right sign. So rev-vdW-DF2 missed our pass mark (0.2 eV and 25%, with differences under 50% off and 85% right in sign). RPBE met it. Trends between faces are barely tested. No measured case had a halogen, a precursor or a large ligand, or was on Mo or a silicide.", "That check is of clean faces. Among spectators only two values were checked, water's binding among O on Ru and CO's barrier to burning among O on Rh (with 0.44 of a layer, against the measured 0.5), and the mean absolute error was 0.18 eV (20% of the mean size) in rev-vdW-DF2, 0.33 (37%) in r²SCAN+rVV10, 0.18 (21%) in optB88-vdW and 0.27 (30%) in RPBE. These are too few for a pass.", "A lower arrangement may exist. A fragment that is no step's reactant has seldom had such a start.", "Of 161 random states and tops on covered faces, a search twice as long from another seed found one lower by over 0.1 eV for 29 (18%), by 1.12 eV at most, and only a higher one for 25. It found one for 1 of the 2 that had none.", "In 14 random cases with no spin in the narrower cells, VASP's r²SCAN+rVV10 gave the saddles' heights over their two ends within 0.008 eV of this program's on average (1.0% of their mean size), and 0.04 eV at worst."], "outcome": "The top is a saddle that was converged on DFT's forces, with a negative curvature along its mode. DFT relaxations from its two sides gave the structures before and after it. Those could stop at 0.05 eV/Å, so either may be a shelf and no true minimum.", "top_above_the_reactants_eV": {"covered": {"rev-vdW-DF2": 1.3, "r²SCAN+rVV10": 1.44, "optB88-vdW": 1.37, "RPBE": 1.14, "range": "0.30 eV, 23% of their mean size (0.14 eV without RPBE)"}, "clean": {"rev-vdW-DF2": 1.13, "r²SCAN+rVV10": 1.24, "optB88-vdW": 1.2, "RPBE": 0.99}}, "top_above_the_products_eV": {"covered": {"rev-vdW-DF2": 0.31, "r²SCAN+rVV10": 0.28, "optB88-vdW": 0.32, "RPBE": 0.37, "range": "0.09 eV, 28% of their mean size (0.04 eV without RPBE)"}, "clean": {"rev-vdW-DF2": 0.58, "r²SCAN+rVV10": 0.61, "optB88-vdW": 0.58, "RPBE": 0.61}}, "reaction_energy_eV": {"covered": {"rev-vdW-DF2": 0.98, "r²SCAN+rVV10": 1.16, "optB88-vdW": 1.05, "RPBE": 0.77, "range": "0.39 eV, 39% of their mean size (0.18 eV without RPBE)", "signs": "agree"}, "clean": {"rev-vdW-DF2": 0.54, "r²SCAN+rVV10": 0.63, "optB88-vdW": 0.62, "RPBE": 0.38}}, "rise_of_the_top_from_the_clean_face_eV": {"rev-vdW-DF2": 0.98, "r²SCAN+rVV10": 0.95, "optB88-vdW": 0.99, "RPBE": 1.25, "range": "0.30 eV, 29% of their mean size (0.04 eV without RPBE)", "signs": "agree"}, "rates": {"about": "By transition-state theory, at kT/h over the highest in free energy of the top and the two sides, with no tunnelling, diffusion or count of equivalent paths. Where two fragments meet, a constant is per site, and is to be multiplied by both coverages. The adsorbate's atoms vibrate harmonically on a rigid slab, with imaginary modes and those under 50 cm⁻¹ raised to that, which understates the entropy of what is loosely bound. They leave out the layer's own vibrations and the entropy of its arrangements.", "°C": [200, 300, 400], "forward": {"rev-vdW-DF2_zero_point_change_to_the_top_eV": -0.15, "rev-vdW-DF2_prefactor_over_the_top_at_300_°C_per_s": "2.8e+13", "log10_rate_constant_per_s": {"rev-vdW-DF2": [1.2, 3.4, 5.0], "r²SCAN+rVV10": [-0.4, 2.1, 3.9], "optB88-vdW": [0.4, 2.8, 4.4], "RPBE": [2.9, 4.8, 6.2], "range": [3.3, 2.7, 2.3], "range_without_RPBE": [1.6, 1.3, 1.1]}}, "backward": {"rev-vdW-DF2_zero_point_change_to_the_top_eV": -0.01, "rev-vdW-DF2_prefactor_over_the_top_at_300_°C_per_s": "1.0e+13", "log10_rate_constant_per_s": {"rev-vdW-DF2": [9.7, 10.4, 10.8], "r²SCAN+rVV10": [10.1, 10.7, 11.1], "optB88-vdW": [9.7, 10.4, 10.8], "RPBE": [9.2, 9.9, 10.4], "range": [0.9, 0.8, 0.7], "range_without_RPBE": [0.4, 0.3, 0.3]}}}, "in_rev-vdW-DF2": {"apart": {"CH2C(O)CHC(CH2)O*": "C to 1 Rh (×3); O to 1 Rh (×2)", "CH2C(O)CHC(CH)O*": "C to 2 Rh; C to 1 Rh (×2); O to 1 Rh", "H*": "H to 3 Rh"}, "along_the_path": {"before": {"eV_against_the_top_on_the_structures_mesh": -0.37, "parting_C9–H11_Å": 1.16, "bonded": "C to 1 Rh (×2); O to 1 Rh; C to 2 Rh; H to 1 Rh"}, "top": {"eV_against_the_top_on_the_structures_mesh": 0.0, "parting_C9–H11_Å": 1.67, "bonded": "C to 1 Rh (×2); O to 1 Rh; C to 2 Rh; H to 1 Rh"}, "after": {"eV_against_the_top_on_the_structures_mesh": -0.27, "parting_C9–H11_Å": 2.66, "bonded": "C to 1 Rh (×2); O to 1 Rh; C to 2 Rh; H to 2 Rh"}}, "at_the_top": {"bonds_to_the_slab_Å": {"C1–Rh(s)": [2.13], "O5–Rh(s)": [2.06], "C6–Rh(s)": [2.12], "C9–Rh(s)": [2.06, 2.12], "H11–Rh(s)": [1.6]}, "own_bonds_Å": {"C1–C4": 1.45, "C4–O5": 1.31, "C4–C6": 1.47, "C6–C8": 1.51, "C8–C9": 1.49, "C8–O12": 1.22}, "bader_charge_e": -0.46, "bader_charges_e": {"C1": -0.11, "C4": 0.68, "O5": -1.02, "C6": -0.12, "C8": 1.0, "C9": -0.23, "O12": -1.03}, "work_function_eV": {"the_layer_alone": 6.18, "with_it": 6.21}, "wavenumbers_cm-1": "677i 70 115 141 186 288 306 331 343 390 409 421 509 561 618 652 706 749 832 900 920 941 963 989 1133 1166 1185 1289 1331 1414 1652 1930 2972 3001 3008 3092", "to_the_nearest_spectators_Å": ["H2–O(l) 2.42", "C8–O(l) 2.87", "H11–O(l) 2.89"], "structure_Å": "C1 0.00 0.00 2.02; H2 0.12 1.04 2.35; H3 -0.87 -0.52 2.43; C4 1.23 -0.76 1.96; O5 2.38 -0.14 1.91; C6 1.17 -2.23 1.97; H7 0.23 -2.61 2.38; C8 2.33 -3.04 2.51; C9 3.45 -3.40 1.60; H10 4.25 -3.91 2.16; H11 4.16 -1.89 1.46; O12 2.28 -3.48 3.64; Rh(s) -0.11 0.00 -0.11; Rh(s) 2.62 0.02 -0.12; Rh(s) 1.23 -2.29 -0.14; Rh(s) 2.71 -4.56 -0.01; Rh(s) 4.00 -2.31 -0.07; O(l) -0.06 3.11 1.13; O(l) 1.37 -5.39 1.18; O(l) 6.77 -0.71 1.13"}}, "run_times": ["a search for a fragment's layers with the learned potential PET-MAD (84 atoms): 712 s on 16 vCPUs (AMD EPYC).", "anneals by molecular dynamics, and relaxations with a learned potential, and not DFT (70 atoms): 103 s on one shared H100.", "relaxations with a learned potential, and not DFT (70 atoms): 1 s on one shared H100.", "rev-vdW-DF2 relaxation of a slab in our DFT code, 4 runs (70 atoms): 34 to 56 s each on 16 vCPUs (AMD EPYC).", "rev-vdW-DF2 single point on a slab in our DFT code, with a search for lower electronic states, 3 runs (70 to 82 atoms): 15 to 322 s each on 16 vCPUs (AMD EPYC).", "a search for a fragment's poses with the learned potential PET-MAD (76 atoms): 205 s on 16 vCPUs (AMD EPYC).", "a search for a step's saddles with the learned potential PET-MAD, 2 runs (76 to 82 atoms): 1,432 to 1,582 s each on 16 vCPUs (AMD EPYC, Intel Xeon).", "a search for a fragment's poses among spectators with the learned potential PET-MAD (82 atoms): 175 s on 16 vCPUs (AMD EPYC).", "rev-vdW-DF2 search for a saddle and its ends in our DFT code, with the learned potential PET-MAD choosing the steps (82 atoms): 542 s on 16 vCPUs (AMD EPYC).", "r²SCAN+rVV10 single point on a slab in our DFT code, with a search for lower electronic states, 2 runs (70 to 82 atoms): 150 to 238 s each on 16 vCPUs (AMD EPYC).", "optB88-vdW single point on a slab in our DFT code, with a search for lower electronic states, 2 runs (70 to 82 atoms): 65 to 91 s each on 16 vCPUs (AMD EPYC, Intel Xeon).", "RPBE single point on a slab in our DFT code, with a search for lower electronic states, 2 runs (70 to 82 atoms): 28 to 69 s each on 16 vCPUs (AMD EPYC).", "rev-vdW-DF2 force constants of an adsorbate by finite differences in our DFT code, 2 runs (82 atoms): 436 to 448 s each on 16 vCPUs (AMD EPYC)."]}